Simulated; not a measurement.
{"formula": "La3Ta2As2N4", "space_group": "I4/mmm", "property": "orbital make-up of the electronic states", "method": {"name": "r²SCAN, with Löwdin's projections of the states", "program": "our DFT code", "known_error": "In our tests on 61 crystals, our DFT code and VASP agreed within 0.05 eV on a centre and 1 point on a share nine times in ten, but another choice of orbitals often changes a share by 10 to 60% of itself, and typically moves a centre by 0.1 eV, or by 0.3 for an early metal's d and 0.7 for a metal's p."}, "notes": ["Our DFT code projects the states on free atoms' orbitals, made orthogonal by Löwdin's method, and our own script averages over energy, so counts and shares are approximate.", "A shell's centre is the mean energy of the middle 80% of its filled states, over all its element's atoms, and its marks are the means around their 10% and 90% points. Its count includes its share of the bonds, so a formally empty shell has one too.", "What a shell has below the lowest energy that is counted, as in the 2s bands of N, O and F, is left out, so its count can be short.", "Energies are from the Fermi level, and states are counted down to −12 eV, or −17 for As 4s. A shell may have gaps between its marks, so its centre is a mean and needn't be a level. Weight in a distant band can pull a mark far out, and the centre too.", "Densities of states are of both spins, and are converged to about 5%, except beside narrow peaks and in dips. Those at the Fermi level are averaged over about 0.1 eV, so beside a steep edge they take in its tail.", "The rest of the states lies in shells that aren't named, such as most elements' outer s, or in no orbital, as between the atoms. Most metals' empty p shells aren't projected on, so their neighbours' counts and shares take in part of that weight.", "The d shell of La is wide enough to take in part of the neighbours' states, so its weight in the filled states and at the Fermi level can be too high.", "The f shell of La is empty in the free atom, so its count is mixed in from other states, and its weight in the filled states and at the Fermi level depends much on the projection.", "These states are calculated without spin–orbit coupling, which would split Ta 5d."], "values": {"filled_shells": {"La 5d": {"electrons_per_atom": 1.7, "centre_eV": -3.4, "lower_mark_eV": -7.5, "upper_mark_eV": -1.5}, "La 4f": {"electrons_per_atom": 0.2, "centre_eV": -2.35, "lower_mark_eV": -4.7, "upper_mark_eV": -0.9}, "Ta 5d": {"electrons_per_atom": 3.0, "centre_eV": -3.96, "lower_mark_eV": -5.9, "upper_mark_eV": -1.7}, "As 4s": {"electrons_per_atom": 1.5, "centre_eV": -10.6, "lower_mark_eV": -10.9, "upper_mark_eV": -8.3}, "As 4p": {"electrons_per_atom": 3.6, "centre_eV": -2.47, "lower_mark_eV": -4.0, "upper_mark_eV": -1.1}, "N 2p": {"electrons_per_atom": 4.1, "centre_eV": -3.77, "lower_mark_eV": -5.6, "upper_mark_eV": -1.9}}, "states_at_the_fermi_level_per_eV_per_atom": 0.13, "mean_states_per_eV_per_atom_in_ranges_from_the_fermi_level": {"−1.5 to 0 eV": 0.18, "−0.3 to 0 eV": 0.11, "0 to 0.3 eV": 0.23, "0 to 1.5 eV": 0.38}, "shares_at_the_fermi_level_percent": {"Ta 5d": 41, "As 4p": 20, "La 5d": 18, "La 4f": 8, "N 2p": 7, "the rest": 6}, "states_at_the_fermi_level_per_eV_per_atom_of_its_element": {"La 5d": 0.086, "La 4f": 0.037, "Ta 5d": 0.3, "As 4s": 0.002, "As 4p": 0.15, "N 2p": 0.026}}, "structure": {"cell": {"a": 4.159, "c": 22.662}, "sites": [["La", "2a", 0, 0, 0], ["La", "4e", 0, 0, 0.1608], ["Ta", "4e", 0, 0, 0.4152], ["As", "4e", 0, 0, 0.3034], ["N", "8g", 0, 0.5, 0.0755]], "relaxed_in": "r²SCAN", "starting_structure": "a calculated one from the Alexandria database"}, "ground_state": {"method": "r²SCAN", "program": "our DFT code", "energy_above_hull_meV_per_atom": 95, "magnetic_order": "none"}, "notes_on_the_results": {"notes": ["Within 1.5 eV of the Fermi level the density of states, per eV and atom and averaged over about 0.1 eV, is highest (0.63) at +1.15 eV. Within 1.5 eV of the Fermi level it is lowest (0.075) at −0.60 eV."]}, "run_times": {"this_property": ["Our DFT code, r²SCAN single point with density of states (11 atoms, 9×9×9 k-mesh, 16×16×16 k-mesh for the density of states): 33 s on 16 vCPUs (AMD EPYC)."]}}